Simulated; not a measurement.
{"formula": "Ba2NiIrSi2", "space_group": "P-4m2", "property": "optical response and colour of a metal", "method": {"name": "r²SCAN+rVV10", "program": "dft", "known_error": "In our tests on 21 metals, its reflectance near 633 nm missed the measured one by 4 percentage points in the median, but by 19 to 28 in copper, TiN and AuAl₂, and in an earlier test by 38 in VN."}, "notes": ["The spectrum is that of independent particles, without local fields or spin–orbit coupling. The free electrons' damping isn't calculated, but taken as 0.1 eV. The transitions between bands are smeared by 0.1 eV, and their lifetimes, which would smooth peaks and dips, are left out.", "A reflectance is a flat surface's at normal incidence, and the colour is that of its mirror reflection in daylight. They and ε are means over polarisations. The film is free-standing and has that mean ε, and the sunlight is AM1.5G. The sphere is far smaller than the wavelength, and a value for a range is a mean over photon energy. The dip is the lowest clear local minimum from 390 to 750 nm, and its place is only rough.", "Local fields would change ε most for light polarised perpendicular to its layers.", "The lowest plasmon is taken as the first energy at which ε₁ rises through zero with an ε₂ under 2, or under 5 if that zero is sharp. The strongest peak of energy loss can lie far higher. Over 8 eV ε₁ often grazes zero, so the plasmon can be many eV wide, and another zero could have counted. Its energy hasn't been tested against measurement."], "values": {"unscreened_plasma_energy_of_free_electrons_eV": 2.87, "least_unscreened_plasma_energy_over_polarisations_eV": 2.02, "polarisation_of_plasmon_and_onset": "across c", "lowest_plasmon_eV": 10.76, "interband_onset_eV": null, "reflectance_percent": {"450 nm": 32, "550 nm": 44, "633 nm": 48, "650 nm": 47}, "permittivity_at_633_nm": {"ε1": -1.2, "ε2": 14}, "dip_in_reflectance": {"wavelength_nm": 450, "reflectance_percent": 32}, "interband_ε2": {"0.5 eV": 33, "0.75 eV": 35, "1 eV": 23, "1.25 eV": 17, "1.5 eV": 14, "2 eV": 13, "3 eV": 9.0, "5 eV": 5.1}, "plasmonic_quality_−ε1/ε2_at_633_nm": 0.09, "colour_CIELAB": {"L*": 72, "a*": 2, "b*": 12, "C*": 12}, "sunlight_absorbed_by_an_opaque_piece_percent": 51, "daylight_through_a_10_nm_film_percent": 42, "width_of_hyperbolic_range_eV": 0.0, "absorption_of_a_small_sphere_in_water_um2_per_um3": {"400 to 700 nm": 23, "700 to 1350 nm": 9.1}, "mean_interband_ε2_from_800_to_2500_nm": 24}, "structure": {"cell": {"a": 3.964, "c": 10.193}, "sites": [["Ba", "2g", 0, 0.5, 0.2952], ["Ni", "1a", 0, 0, 0], ["Ir", "1b", 0.5, 0.5, 0], ["Si", "2g", 0, 0.5, 0.8773]], "relaxed_in": "r²SCAN+rVV10", "starting_structure": "a calculated one from the Open Quantum Materials Database"}, "ground_state": {"method": "r²SCAN+rVV10", "program": "dft", "energy_above_hull_meV_per_atom": 21, "magnetic_order": "none"}, "notes_on_the_results": {"notes": ["The free electrons' plasma energy is 2.87 eV (3.2 across c and 2.0 along c). The plasmon is given for light polarised across c, where the crystal conducts best. That polarisation's ε₁ first rises through zero at 0.58 eV, but with an ε₂ of 35 that is too damped to count as a plasmon. The lowest zero that is sharp, or has little loss, is the plasmon at 10.76 eV.", "Up to 8 eV, the mean ε₂ of the transitions between bands has a local peak of 9.7 at 3.1 eV. For light polarised across c, the ε₂ of the transitions between bands is already over 1 at 0.3 eV, the lowest energy that is looked at, so no onset is given. A clear window, in which it stays under 1 just above the plasmon, is looked for only where the plasmon lies under 5 eV.", "At 633 nm, by axis, ε is −2.1 + 16i across c and 0.74 + 8.8i along c. Depending on the polarisation, it reflects 53% across c and 38% along c, a contrast of 14 points by the unrounded values.", "The absorption of a small sphere of it in water has no strong, clear peak between 0.5 and 5 eV, but rises to 58 μm² per μm³ by 5 eV. The sphere's plasmon needs ε₁ near −3.5 and a small ε₂.", "From 3.13 eV to 4.71 eV, ε₁ is negative for one polarisation and positive for another, and that is the widest of several such stretches. But to count as hyperbolic it has to be larger in size than ε₂ in both, and no such range is 0.05 eV wide. Within that stretch it comes nearest at 3.40 eV, where ε is −3.6 + 7.9i across c and 3.3 + 4.2i along c."]}, "run_times": {"this_property": ["r²SCAN+rVV10 single point with independent-particle optics (6 atoms, 384 k-points, 192-point k-mesh for the optics, 98 bands, k·p interpolation between the k-points): 54 s on 4 vCPUs (AMD EPYC)."]}}